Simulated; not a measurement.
{"material": "amorphous Al₅₇Hf₄₃ oxynitride with 5% N", "nominal_atomic_percent": {"Al": 21.32, "Hf": 16.09, "N": 3.13, "O": 59.46}, "how_its_cells_were_made": "The learned potential PET-MAD-S 1.6 cooled 6 melts of about 99 atoms (starting temperature 3800 to 4300 K) at 84 to 94 K/ps, with its pressure corrected to DFT's, to 45% of their starting temperature, and then to 300 K in a few ps. VASP, in r²SCAN+rVV10 without spin, then relaxed each glass's atoms and volume at 0 K. Springs kept the hot anions from pairing. So fast a quench leaves more disorder than a real glass has, and the composition may really crystallise or unmix.", "cell": "Number 3 of 6. One cell's values scatter about the glass's.", "atoms_in_the_cell": {"Al": 21, "Hf": 16, "N": 3, "O": 59}, "structure": {"method": "A learned potential's quench, last relaxed in r²SCAN+rVV10 by our DFT code.", "cubic_cell_side_angstrom": 10.56, "positions_angstrom": {"Al": [[5.72, 6.88, 6.25], [6.07, 3.35, 5.43], [6.78, 4.45, 8.16], [5.82, 6.01, 3.82], [2.97, 6.37, 4.3], [8.48, 8.6, 6.1], [7.75, 9.12, 9.66], [0.2, 7.28, 4.71], [2.48, 0.85, 10.35], [4.83, 1.71, 1.96], [2.3, 3.52, 1.18], [8.36, 4.07, 10.48], [4.83, 10.41, 9.61], [5.31, 4.29, 0.17], [2.76, 10.38, 7.31], [7.51, 1.43, 8.88], [8.42, 5.82, 4.27], [4.15, 3.97, 3.23], [7.66, 3.28, 2.37], [6.94, 7.88, 1.76], [4.21, 9.56, 1.88]], "Hf": [[1.14, 8.99, 1.94], [0.15, 0.16, 4.45], [9.82, 10.36, 8.02], [9.37, 6.74, 9.87], [10.12, 1.19, 0.51], [7.08, 0.18, 3.51], [8.62, 2.28, 5.77], [0.53, 5.62, 1.91], [3.33, 0.58, 4.49], [4.8, 7.52, 8.8], [6.28, 10.43, 6.71], [1.51, 5.72, 7.28], [3.58, 6.58, 1.19], [1.53, 8.35, 9.4], [1.43, 3.2, 4.86], [3.72, 2.96, 7.75]], "N": [[4.16, 0.46, 0.65], [4.15, 3.43, 1.34], [8.17, 0.97, 7.23]], "O": [[2.15, 5.23, 0.61], [1.24, 3.88, 2.6], [1.5, 2.14, 0.5], [5.3, 3.69, 9.07], [4.56, 6.85, 4.93], [1.74, 6.89, 5.52], [8.2, 0.25, 10.03], [0.25, 8.74, 3.76], [2.92, 4.6, 4.44], [10.08, 6.09, 3.55], [1.56, 1.43, 3.77], [10.54, 1.89, 5.76], [4.83, 3.84, 6.45], [8.05, 5.43, 9.14], [0.38, 7.44, 0.7], [9.87, 9.66, 6.07], [5.04, 10.52, 3.21], [7.77, 3.07, 9.18], [4.04, 2.23, 3.53], [9.74, 8.8, 9.4], [10.47, 0.04, 2.16], [7.42, 3.78, 6.57], [6.93, 6.13, 5.26], [8.97, 2.72, 1.13], [7.27, 6.54, 2.89], [4.31, 0.2, 6.33], [5.8, 4.17, 3.89], [1.23, 9.67, 7.98], [7.83, 7.7, 0.22], [4.38, 5.75, 2.78], [7.88, 9.0, 7.77], [10.39, 1.33, 9.13], [2.75, 9.69, 2.9], [2.74, 2.28, 6.02], [2.86, 7.04, 8.42], [5.15, 8.06, 1.8], [5.47, 8.42, 7.05], [2.9, 8.32, 0.55], [5.8, 6.03, 7.79], [7.2, 9.41, 5.17], [6.6, 1.85, 2.31], [6.49, 1.6, 5.26], [2.43, 4.28, 8.21], [9.2, 7.11, 5.55], [8.38, 3.97, 3.87], [1.29, 10.12, 0.09], [2.98, 1.2, 8.66], [4.92, 6.05, 10.38], [5.94, 9.01, 9.76], [6.92, 4.26, 1.0], [3.62, 9.39, 8.73], [0.33, 6.68, 8.53], [1.93, 10.24, 5.65], [9.66, 5.15, 0.56], [7.58, 9.4, 2.26], [0.5, 4.54, 6.06], [2.05, 6.91, 2.79], [5.85, 0.84, 8.56], [8.82, 1.03, 4.11]]}}, "density": {"method": "The volume that VASP's r²SCAN+rVV10 gave after the learned potential's quench.", "known_error": "It was 4% from the measured density (root mean square) in 45 oxide glasses and dense films.", "g_per_cm3": 6.22}, "thermal_conductivity": {"method": "Calculated by the harmonic theory of Allen and Feldman, in r²SCAN+rVV10 without spin, by our plane-wave PAW DFT code. That relaxed the cell's atoms again at its volume, to 0.003 eV/Å, and found its force constants by perturbation theory, at 500 eV and Γ. They were interpolated to 4×4×4 wavevectors, with the long-ranged forces of the Born charges. A mode's diffusivity sums its couplings to the others by the heat flux, and we gave that sum's delta function a Gaussian's standard deviation of 1.4 meV, which is four spacings of the lower half of the modes. The modes have Bose–Einstein statistics, and the structure is frozen at every temperature. Anharmonicity, the long free paths of sound waves, any electrons' heat and a film's interfaces are left out.", "known_error": "It usually reads low, and it failed its check on films. For about 55 bulk oxide glasses at room temperature, it gave a median 0.8 of the measured value, and 0.65 to 1.1 for eight in ten. About a quarter of those were measured as diffusivities, which we multiplied by our own heat capacities. For 19 oxide and nitride films the median was 0.8 too, but that range was 0.5 to 1.6, and it predicted the changes between one laboratory's films no better than assuming none. In–Zn and In–Ga–Zn oxides read 0.45 to 0.75, and no oxide of Hf or Zr could be checked. Other temperatures are nearly unchecked, and the cold values can be much lower still, as Si₃N₄'s was at 100 K.", "at_300_k_w_per_m_k": 0.847, "along_x_y_and_z_at_300_k_w_per_m_k": [0.871, 0.814, 0.856], "by_temperature_w_per_m_k": {"100 K": 0.352, "150 K": 0.523, "200 K": 0.662, "250 K": 0.768, "300 K": 0.847, "400 K": 0.95, "500 K": 1.01, "600 K": 1.05}}, "dielectric_response": {"method": "Perturbation theory in r²SCAN+rVV10 by our DFT code, on a shifted 2×2×2 mesh, with the ions' part from the harmonic modes at Γ. One soft mode can dominate that part in a cell.", "known_error": "These weren't themselves checked against measurements. In 356 oxide cells both constants were a median 2% above those of a method in VASP, whose static constant erred by about 25% against measured oxides. That one was 1.6 to 1.8 times too high for five of nine films with much La or Zr, and only 0.4 to 0.6 of the four highest measured constants, those of Nb₂O₅, SrTa₂O₆, LaLuO₃ and a bismuth borate.", "electronic_dielectric_constant": 3.56, "static_dielectric_constant": 13.0, "mean_born_charges_e": {"Al": 2.87, "Hf": 4.65, "N": -2.42, "O": -2.16}}, "run_times": ["r²SCAN+rVV10 relaxation, perturbation theory with a field and Allen–Feldman sums in our DFT code (99 atoms): 568 s on 16 vCPUs (AMD EPYC)."]}